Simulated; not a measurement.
{"formula": "ZnSn2O5", "space_group": "Cmcm", "property": "point defect", "of": {"defect": "Al on Sn's site"}, "method": {"name": "HSE06 supercell at one k-point, with the atoms held where r²SCAN left them after a search in PBEsol, and corrected for its size", "program": "VASP 6.6.1, with our DFT code for the band gap and the permittivities, and pydefect 0.10.1 for the correction", "known_error": "Only two deep acceptors' levels were checked, which were 0.06 and 0.13 eV deeper than measured; it binds localised holes less deeply than our study in r²SCAN, by up to 2 eV in the widest gaps."}, "notes": ["Charges from +1 to −1 were calculated, in a supercell of 80 atoms whose images lie 10.3 Å apart. There, at one mean-value k-point, away from Γ, VASP relaxed nine defect structures with PBEsol, and then, with r²SCAN, the best at each charge that the defect held. A relaxation stops, often at its first step in the second functional, once it is predicted to gain under 4 meV more in the first or 8 meV in the second, and that gain is counted. One that runs out of steps may have up to 50 meV left. The size correction (after Kumagai and Oba) uses a static permittivity of 9.2 to 15.7 by axis.", "VASP then ran HSE06 on four of the defect's structures and on the perfect cell, with the atoms held. Those are the states that were stable in r²SCAN or might become so, and the hybrid hasn't tested any other charge. The valence-band top is the perfect cell's highest level, moved by r²SCAN's step from its k-point to the true top, and the gap of 2.7 eV is HSE06's by our DFT code. These values leave out spin–orbit coupling, which hardly changes the ground state's gap.", "This Al has no valence electron left to give once the defect's charge is −1, so at +1 the further holes are on the host's atoms. Only the nearest neighbours are listed, so longer bonds may be left out.", "The remaining notes are on the crystal's structure and ground state.", "The gap of an oxide of Zn, Cd, In or tetravalent Sn in r²SCAN is often half the real one."], "caution": "Some of these results are doubtful; see the notes after them.", "structure": {"cell": {"a": 3.937, "b": 10.326, "c": 10.28}, "sites": [["Zn", "4c", 0, 0.1823, 0.25], ["Sn", "8f", 0, 0.1368, 0.567], ["O", "4c", 0, 0.7752, 0.25], ["O", "8f", 0, 0.0513, 0.1135], ["O", "8f", 0, 0.3076, 0.06]], "relaxed_in": "r²SCAN", "starting_structure": "a calculated one from the Alexandria database"}, "values": {"host_band_gap_eV": 2.74, "stable_charges": [1, 0, -1], "transition_levels": [{"charges": "+1/0", "above_valence_band_eV": 0.62, "below_conduction_band_eV": 2.12}, {"charges": "0/-1", "above_valence_band_eV": 0.77, "below_conduction_band_eV": 1.97}]}, "ground_state": {"method": "r²SCAN", "program": "our DFT code", "energy_above_hull_meV_per_atom": 85, "magnetic_order": "none"}, "notes_on_the_results": {"notes": ["As the Fermi level rises through the gap, the defect's charge goes from +1 to 0, then −1. (+1/0) lies 0.62 eV above the valence-band top and 2.12 eV below the conduction-band bottom. (0/−1) lies 0.77 eV above the valence-band top and 1.97 eV below the conduction-band bottom.", "Counting from the valence-band top, the study from r²SCAN's energies, in the same gap, has (+1/0) unsettled at 0.13 eV; (0/−1) at 1.08 eV. That study's energy at a charge of 0 isn't plain r²SCAN's, whose self-interaction tends to spread a carrier. The trapped hole's energy is taken from its orbital, as calculated in the same structure without that carrier.", "At a charge of −1, it has 6 O at 1.85 to 2.11 Å, where Sn had 6 O at 2.00 to 2.19 Å. At a charge of 0, with one unpaired electron and 73% of the atoms' spin on two O, it has 6 O at 1.87 to 2.01 Å, where Sn had 6 O at 2.00 to 2.19 Å. At a charge of +1, it has 6 O at 1.83 to 2.03 Å, where Sn had 6 O at 2.00 to 2.19 Å, and lies 0.4 Å off the site.", "With self-interaction taken out, the study in r²SCAN traps a hole 1.08 eV from the valence-band top, at a charge of 0. Methods can differ by half an eV or more on such a carrier, even on one structure.", "The charge 0 is stable by only 0.08 eV, which is within this method's error, so it may not be stable at all. In the study in r²SCAN, the last hole at a charge of +1 is bound hardly more deeply, if at all, than one that traps itself in the perfect crystal, which gains 0.37 eV with its self-interaction avoided. So it may belong or pass to the host, and that charge may not be stable. HSE06 often makes so wide a gap too narrow, by a few tenths of an eV or, in the widest, by over 2 eV, so levels may lie further from one edge or both than is given, and one just inside the true gap may be missed."]}, "run_times": {"this_property": ["Our DFT code, r²SCAN single point (16 atoms, 48 k-points): 11 s on 4 vCPUs (Intel Xeon Platinum 8259CL).", "Our DFT code, HSE06 single point with band energies (16 atoms, 81 k-points, bands at 3 k-points): 83 s on 16 vCPUs (Intel Xeon).", "Our DFT code, r²SCAN single point with band energies (16 atoms, 96 k-points, bands at 4 k-points): 12 s on 4 vCPUs (Intel Xeon 6975P-C).", "Our DFT code, r²SCAN DFPT Γ-point phonons, permittivity and Born charges with their ground state (16 atoms, 80 k-points, further k-points of its own for the field's response): 6.0 min on 4 vCPUs (Intel Xeon Platinum 8488C).", "pydefect, finite-size charge corrections, 17 runs: 2 to 6 s each on 4 vCPUs (AMD EPYC), summing to 49 s.", "Its runs, timed or not, include those on the perfect crystal, and the semilocal search for the defect's structures."]}}